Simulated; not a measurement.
{"series": "CH2CHCHCH2* → CH2CHCCH2* + H* on Rh(211)", "what_changes": "the layer that covers the face", "about": "These values are gathered from the members' own records, and the series may have further members that aren't given here. A pair of members is compared in the methods that have both. The methods disagree on it if two put it in opposite orders, each by more than any stated margin, and it's otherwise too close to tell if one is within that margin. Signs are counted likewise. A percentage is null where the mean size is within the margin. Agreement between methods doesn't show that they're right.", "quantities": [{"quantity": "the top above the free molecule, in eV", "methods_and_checks": ["Plane-wave PAW DFT. rev-vdW-DF2 made the structures and vibrations, from starts that learned potentials proposed, and r²SCAN+rVV10, optB88-vdW and RPBE are single points on those structures. optB88-vdW is close kin to rev-vdW-DF2, so their agreement shows little. RPBE has no dispersion, so it binds large fragments too weakly, to the slab and to each other. A star marks what is adsorbed. Energies are electronic, with no zero-point energy unless they say so. PET-MAD ran with D3 dispersion. A covered cell keeps its whole layer, and no barrier to getting through that is counted. Against 15 barriers of small molecules on Ru, Rh, Ir and NiAl, derived from measurements (three are those of functionals that match molecular beams, one of them RPBE), the mean absolute error was 0.41 eV (46% of the mean size) in rev-vdW-DF2, 0.50 (55%) in r²SCAN+rVV10, 0.35 (39%) in optB88-vdW and 0.16 (18%) in RPBE. On average rev-vdW-DF2 put the 7 from the gas 0.56 eV (77%) too low, the 5 splittings on the surface 0.29 eV (31%) too low and the 3 recombinations 0.28 eV (22%) too high. In rev-vdW-DF2, 29 differences between them of over 0.2 eV (0.87 on average) were 58% off, and 86% had the right sign. So rev-vdW-DF2 missed our pass mark (0.2 eV and 25%, with differences under 50% off and 85% right in sign). RPBE met it. Trends between faces are barely tested. No measured case had a halogen, a precursor or a large ligand, or was on Mo or a silicide. That check is of clean faces. Among spectators only two values were checked, water's binding among O on Ru and CO's barrier to burning among O on Rh (with 0.44 of a layer, against the measured 0.5), and the mean absolute error was 0.18 eV (20% of the mean size) in rev-vdW-DF2, 0.33 (37%) in r²SCAN+rVV10, 0.18 (21%) in optB88-vdW and 0.27 (30%) in RPBE. These are too few for a pass."], "members": [{"member": "none", "rev-vdW-DF2": -1.93, "r²SCAN+rVV10": -2.31, "optB88-vdW": -1.77, "RPBE": -0.59}, {"member": "O*, 6 in the cell, or 5.6 a nm²", "note": "Its own record lists doubts. ", "rev-vdW-DF2": -1.12, "r²SCAN+rVV10": -1.47, "optB88-vdW": -0.89, "RPBE": 0.43}], "agreement": {"margin": 0.05, "all methods but RPBE": {"on_each_member's_sign": {"agree": 2, "disagree": 0}, "on_each_pair's_order": {"agree": 1, "disagree": 0}}, "all methods": {"on_each_member's_sign": {"agree": 1, "disagree": 1}, "on_each_pair's_order": {"agree": 1, "disagree": 0}}, "r²SCAN+rVV10 against rev-vdW-DF2": {"on_each_member's_sign": {"agree": 2, "disagree": 0}, "on_each_pair's_order": {"agree": 1, "disagree": 0}, "mean_difference": -0.365, "mean_absolute_difference_as_percent_of_the_mean_size": 23.9, "mean_absolute_difference_in_changes_between_members_as_percent_of_their_mean_size": 3.7}, "optB88-vdW against rev-vdW-DF2": {"on_each_member's_sign": {"agree": 2, "disagree": 0}, "on_each_pair's_order": {"agree": 1, "disagree": 0}, "mean_difference": 0.195, "mean_absolute_difference_as_percent_of_the_mean_size": 12.8, "mean_absolute_difference_in_changes_between_members_as_percent_of_their_mean_size": 8.6}, "RPBE against rev-vdW-DF2": {"on_each_member's_sign": {"agree": 1, "disagree": 1}, "on_each_pair's_order": {"agree": 1, "disagree": 0}, "mean_difference": 1.44, "mean_absolute_difference_as_percent_of_the_mean_size": 94.8, "mean_absolute_difference_in_changes_between_members_as_percent_of_their_mean_size": 25.9}}}]}